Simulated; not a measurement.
{"formula": "Tl3CeSb2Te6", "space_group": "C2/m", "property": "electric field gradients and quadrupole couplings", "method": {"name": "r²SCAN+rVV10", "program": "dft", "known_error": "In our tests on 74 crystals, none a known magnet or with a U, 83 quadrupole couplings lay typically 10% from the measured ones, but small ones can be far off, and in four salts with nearly degenerate d orbitals Fe's Mössbauer splittings were mostly 1.6 to 3 times too large."}, "notes": ["The gradients are for atoms at rest. Vzz is the tensor's principal value of largest size. A coupling is the size of eQVzz/h, for the isotope's tabulated quadrupole moment Q (Stone, IAEA, INDC(NDS)-0833, 2021). A site's number counts its element's sites in the structure's order.", "Spin–orbit coupling is left out, which can move the gradients at and beside Tl, Ce, Sb and Te. In our tests it moved some heavy elements' by next to nothing, and Bi's in Bi₂Se₃ by over half.", "We haven't compared a gradient at Tl1 and Tl2 with measurement, so the known error doesn't cover it.", "The gradients are those of the magnetic state, whose order, uneven filling of the orbitals or slight distortion can give a site a gradient or an asymmetry that the structure's symmetry forbids. Where it makes a site's atoms differ, the largest is given. An NQR line leaves out the hyperfine field of that order, which would split it.", "The remaining notes are on the crystal's structure and ground state.", "r²SCAN leaves the 4f electron of trivalent Ce at the Fermi level, which can make an insulator a metal. A partly filled 4f shell has several states in r²SCAN, and a calculation can end in one that is up to 0.1 eV per atom above the lowest.", "The ground state's band edges weren't searched for again with spin–orbit coupling, so its gap with that may be too wide. The ground state's two gaps alone don't show whether spin–orbit coupling has inverted the bands.", "Beside the open 4f shell of trivalent Ce, Eu or Yb, the gap in r²SCAN+rVV10 usually opens at the 4f levels, and was 4 to 8 times too narrow in our tests on five oxides.", "With spin–orbit coupling a gap in r²SCAN+rVV10 is usually too narrow, unless the bands are inverted, so it needn't be nearer the real one than the gap without.", "r²SCAN+rVV10 can choose the wrong magnetic order, or give one to a crystal that really has none."], "structure": {"cell": {"a": 7.811, "b": 13.485, "c": 8.298, "beta": 108.18}, "sites": [["Tl", "2a", 0, 0, 0], ["Tl", "4g", 0, 0.3382, 0], ["Ce", "2d", 0, 0.5, 0.5], ["Sb", "4h", 0, 0.1666, 0.5], ["Te", "4i", 0.2277, 0, 0.716], ["Te", "8j", 0.2463, 0.3284, 0.7218]], "relaxed_in": "r²SCAN+rVV10", "starting_structure": "a calculated one from the Alexandria database"}, "values": {"sites": {"Tl1": {"Vzz_1e21_V_per_m2": -5.14, "asymmetry": 0.12}, "Tl2": {"Vzz_1e21_V_per_m2": -4.24, "asymmetry": 0.23}, "Ce": {"Vzz_1e21_V_per_m2": null}, "Sb": {"Vzz_1e21_V_per_m2": -2.93, "asymmetry": 0.23, "Vzz_axis": "at 54° to its shortest bond (to Te)", "isotope": "121Sb", "quadrupole_coupling_size_MHz": 38.4, "highest_NQR_line_MHz": 11.4}, "Te1": {"Vzz_1e21_V_per_m2": -27.5, "asymmetry": 0.15}, "Te2": {"Vzz_1e21_V_per_m2": -26.3, "asymmetry": 0.08}}}, "ground_state": {"method": "r²SCAN+rVV10", "program": "dft", "energy_above_hull_meV_per_atom": 13, "magnetic_order": "antiferromagnetic"}, "notes_on_the_results": {"notes": ["In 10²¹ V/m², Vzz comes out as +2.66 (asymmetry 0.56) at Ce. That isn't given as a value, since the f shell may be partly filled, and this calculation can't be relied on for which of its orbitals are filled.", "By Löwdin's projections, Sb's p orbital along the axis of Vzz holds 0.89 electrons, and the two across it 0.87 each on average. These counts move charge from anions to cations, so they compare only between sites with like neighbours, and to about 0.03 electron. In our tests an imbalance of under 0.2 electron followed the gradient poorly."]}, "run_times": {"this_property": ["r²SCAN+rVV10 single point with electric field gradients (24 atoms, 64 k-points, spin-polarised): 11 min on 16 vCPUs (AMD EPYC).", "r²SCAN+rVV10 single point (24 atoms, 64 k-points, spin-polarised): 25 min on 16 vCPUs (Intel Xeon).", "Together these used 9.6 vCPU-hours."]}}